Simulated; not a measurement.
{"formula": "P2TeS6", "space_group": "R3", "property": "point defect", "of": {"defect": "S vacancy", "site": ["S", "9b", 0, 0.6828, 0.1427]}, "method": {"name": "HSE06 supercell at one k-point, with the atoms held where r²SCAN+rVV10 left them after a search in PBEsol, and corrected for its size", "program": "VASP 6.6.1, with our DFT code for the band gap and the permittivities, and pydefect 0.10.1 for the correction", "known_error": "Seven anion vacancies' levels were 0.5 eV from measured ones on average."}, "notes": ["Charges from +4 to −2 were calculated, in a supercell of 54 atoms whose images lie 11.4 Å apart. There, at one mean-value k-point, away from Γ, VASP relaxed 13 defect structures with PBEsol, and then, with r²SCAN+rVV10, the best at each charge that the defect held. A relaxation stops, often at its first step in the second functional, once it is predicted to gain under 4 meV more in the first or 8 meV in the second, and that gain is counted. One that runs out of steps may have up to 50 meV left. The size correction (after Kumagai and Oba) uses a static permittivity of 6 to 32 by axis. Of two sites it is on the one that is lowest at a charge of +2, by 0.00 eV in PBEsol. Its other charges were started only there, and on another site its levels may differ.", "The remaining notes are on the crystal's structure and ground state.", "The gap in r²SCAN+rVV10 is typically 20 to 30% too narrow, by our tests.", "With spin–orbit coupling a gap in r²SCAN+rVV10 is usually too narrow, so it needn't be nearer the real one than the gap without."], "caution": "Some of these results are doubtful; see the notes after them.", "structure": {"cell": {"a": 6.141, "c": 19.541}, "sites": [["P", "3a", 0, 0, 0], ["P", "3a", 0, 0, 0.1136], ["Te", "3a", 0, 0, 0.3896], ["S", "9b", 0, 0.6828, 0.1427], ["S", "9b", -0.0084, 0.3126, 0.9712]], "relaxed_in": "r²SCAN+rVV10", "starting_structure": "a guess, made by putting other elements into another crystal's structure, and relaxing or resizing it with learned potentials"}, "values": {"host_band_gap_eV": 1.99, "stable_charges": [2, 0, -2], "further_charges_may_be_stable": true, "transition_levels": [{"charges": "+2/0", "above_valence_band_eV": 0.33, "below_conduction_band_eV": 1.66}, {"charges": "0/-2", "above_valence_band_eV": 1.04, "below_conduction_band_eV": 0.95}]}, "ground_state": {"method": "r²SCAN+rVV10", "program": "our DFT code", "energy_above_hull_meV_per_atom": 0, "magnetic_order": "none"}, "notes_on_the_results": {"notes": ["From another starting structure this defect rearranged the whole cell, so a lower form exists, its energies are upper limits, and its levels may be wrong.", "VASP then ran HSE06 on five of the defect's structures and on the perfect cell, with the atoms held. Those are the states that were stable in r²SCAN or might become so, and the hybrid hasn't tested any other charge. The valence-band top is the perfect cell's highest level, moved by r²SCAN's step from its k-point to the true top, and the gap of 2.0 eV is HSE06's by our DFT code. These values leave out spin–orbit coupling, which narrows the ground state's gap by 0.17 eV.", "As the Fermi level rises through the gap, the defect's charge goes from +2 to 0, then −2. (+2/0) lies 0.33 eV above the valence-band top and 1.66 eV below the conduction-band bottom. It takes more than one electron at once (negative U), and there the charge +1 lies 0.19 eV higher. (0/−2) lies 1.04 eV above the valence-band top and 0.95 eV below the conduction-band bottom. It takes more than one electron at once, but there the charge −1 lies 0.07 eV higher, so near that a negative U isn't shown.", "Counting from the valence-band top, the study from r²SCAN+rVV10's energies, in the same gap, has (+2/0) at 0.25 eV; (0/−1) at 0.96 eV; (−1/−2) at 0.98 eV.", "At a charge of +2, its nearest P (at first 2.03 Å away) moves about 0.4 Å outwards. At a charge of 0, its nearest P (at first 2.03 Å away) moves about 0.25 Å inwards. At a charge of −2, its nearest P (at first 2.03 Å away) moves about 0.15 Å inwards.", "The remark that a lower form exists rests on a run at a charge of −4, beyond the charges that were calculated here. So a further charge may be stable, but that doesn't show a lower form at any of these."]}, "run_times": {"this_property": ["Our DFT code, r²SCAN single point, 2 runs (9 atoms): 8 s (4×4×4 k-mesh) and 14 s (200 k-points) on 4 vCPUs (AMD EPYC).", "Our DFT code, r²SCAN single point with band energies, 3 runs (9 atoms, 4×4×4 k-mesh): from 30 s (bands at 30 k-points) to 37 s (bands at 49 k-points) on 4 vCPUs (Intel Xeon), summing to 1.7 min.", "Our DFT code, HSE06 single point with band energies (9 atoms, 4×4×4 k-mesh, bands at 3 k-points): 92 s on 16 vCPUs (AMD EPYC).", "Our DFT code, r²SCAN single point with band energies (9 atoms, 98 k-points, bands at 4 k-points): 6 s on 4 vCPUs (AMD EPYC).", "Our DFT code, r²SCAN DFPT Γ-point phonons, permittivity and Born charges with their ground state (9 atoms, 81 k-points, further k-points of its own for the field's response): 22 s on 16 vCPUs (AMD EPYC).", "pydefect, finite-size charge corrections, 20 runs: 2 to 3 s each on 4 vCPUs, summing to 44 s.", "Its runs, timed or not, include those on the perfect crystal, and the semilocal search for the defect's structures."]}}